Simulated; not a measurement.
{"formula": "Tl2YbP4O12", "space_group": "I-4", "property": "Bader charges", "method": {"name": "r²SCAN, with Bader's analysis of the density", "program": "our DFT code", "known_error": "In our tests on over 100 crystals, our DFT code's and VASP's mean charges of an element differed by 0.01 e in the median, and by about 0.3 e at most, in perchlorates, where our DFT code's match a calculation with all the electrons."}, "notes": ["Sites are numbered by element in the order of the structure's list, and are given only where an element's atoms differ by 0.05 e or more.", "A Bader charge is not an oxidation state: in a salt it's usually smaller, and in an alloy it also counts how the atoms share the space.", "Our own script averages the atoms' charges, and gives any maximum of the density on a bond between two like atoms of a non-metal or metalloid to those atoms.", "The values leave out spin–orbit coupling.", "The remaining notes are on the crystal's structure and ground state.", "r²SCAN binds trivalent Yb too weakly, by about 0.6 eV for each Yb atom beyond its usual error, and divalent YbCl₂ by 0.4, in our tests against measurement.", "r²SCAN puts ytterbium's filled 4f states too high, so the real gap may be much wider than r²SCAN's."], "values": {"mean_charges_e": {"Tl": 0.81, "Yb": 1.8, "P": 3.85, "O": -1.57}, "charges_of_unlike_sites_e": {"O1": -1.61, "O2": -1.55, "O3": -1.55}, "mean_basin_volumes_Å3": {"Tl": 27.4, "Yb": 14.8, "P": 3.0, "O": 15.7}}, "structure": {"cell": {"a": 7.545, "c": 9.939}, "sites": [["Tl", "4e", 0, 0, 0.1662], ["Yb", "2c", 0, 0.5, 0.25], ["P", "8g", 0.1577, 0.2141, 0.5295], ["O", "8g", 0.0485, 0.8112, 0.5709], ["O", "8g", 0.1216, 0.6765, 0.0514], ["O", "8g", 0.1862, 0.7399, 0.3438]], "relaxed_in": "r²SCAN", "starting_structure": "a guess, made by putting other elements into another crystal's structure, and relaxing or resizing it with learned potentials"}, "ground_state": {"method": "r²SCAN", "program": "our DFT code", "energy_above_hull_meV_per_atom": 32, "magnetic_order": "none"}, "notes_on_the_results": {"notes": ["The basins leave out 5% of the cell, where the density is under 0.001 electrons per bohr³."]}, "run_times": {"this_property": ["Our DFT code, r²SCAN single point with Bader charges (19 atoms, 300 k-points): 48 s on 16 vCPUs (Intel Xeon)."]}}